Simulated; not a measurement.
{"formula": "ScMgNiIr", "space_group": "F-43m", "property": "magnetic ground state among collinear orders", "method": {"name": "r²SCAN", "program": "dft", "known_error": "On metals of V to Ni other than oxides and halides in our tests, it told rightly whether a magnet has a net moment or is an antiferromagnet in 82 of 96, made strong magnets' net moments 14% too large on average, and gave moments to 13 of 22 that have no magnetic order. Its competing phases and elements may have used any of our builds. Put on one zero, their energies agreed within 0.13 meV per atom in nine of ten, but about one magnetic run in fifty ended in another state."}, "notes": ["The moments are spins alone, and a site's is that within a sphere whose radius is about 0.4 of its atom's shortest bond.", "The values with spin–orbit coupling rest on a further run, with no atom moved and the spins started along c. All the others leave it out.", "The polarisation is averaged over about 0.1 eV.", "Moments that are too large can reverse the polarisation's sign, as they do in iron.", "In our tests r²SCAN made most magnetic metals' net moments too large, a few by over half. A weak moment can be several times too large, and even a large one may not be real."], "caution": "Some of these results are doubtful; see the notes after them.", "structure": {"cell": {"a": 6.249}, "sites": [["Sc", "4a", 0, 0, 0], ["Mg", "4b", 0.5, 0.5, 0.5], ["Ni", "4c", 0.25, 0.25, 0.25], ["Ir", "4d", 0.75, 0.75, 0.75]], "relaxed_in": "r²SCAN", "starting_structure": "a calculated one from the Alexandria database"}, "values": {"magnetic_order": "ferromagnetic", "kind_of_order_is_decided_in_this_method": false, "net_moment_μB_per_formula_unit": 0.17, "magnetisation_T": 0.032, "site_moments_μB": {"Sc": -0.07, "Ni": 0.38, "Ir": 0.08}, "spin_polarisation_at_fermi_level_percent": 21, "with_spin_orbit": {"sizes_of_spin_moments_μB": {"Ni": 0.37}, "net_spin_moment_μB_per_formula_unit": 0.16}, "without_it_on_the_same_k_points": {"sizes_of_spin_moments_μB": {"Ni": 0.37}, "net_spin_moment_μB_per_formula_unit": 0.17}, "list_of_orders": [{"order": "spins opposed in 2/3 of the Ni–Ni pairs at 4.42 Å and none at 6.25 Å", "energy_meV_per_magnetic_atom": -0.3}, {"order": "parallel spins", "energy_meV_per_magnetic_atom": 0}, {"order": "spins opposed in 2/3 of the Ni–Ni pairs at 4.42 Å and 1/3 at 6.25 Å (0.3 μB on Ni)", "energy_meV_per_magnetic_atom": 3.8}, {"order": "no moments", "energy_meV_per_magnetic_atom": 5.2}]}, "ground_state": {"method": "r²SCAN", "program": "dft", "energy_above_hull_meV_per_atom": 67}, "notes_on_the_results": {"notes": ["By their coarse meshes of k-points, the list's energies can be several meV off.", "The magnetic order is undecided, since the lowest states are too close to rank with confidence. The values are for one of them. DFT often gives a metal weak moments that the real one lacks, so this one's may not be real.", "This is the lowest state found from five collinear starts. The list's distances and energies, per Ni, are from rougher runs with fewer k-points, on the structure relaxed from parallel spins. With the two compared states relaxed and with the full k-points, the best other state lies 2.2 meV per Ni higher."]}}